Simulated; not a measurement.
{"formula": "C8H16Cl6O5Re2", "space_group": "P-1", "property": "orbital make-up of the electronic states", "method": {"name": "r²SCAN+rVV10, with Löwdin's projections of the states", "program": "our DFT code", "known_error": "In our tests on 61 crystals, our DFT code and VASP agreed within 0.05 eV on a centre and 1 point on a share nine times in ten, but another choice of orbitals often changes a share by 10 to 60% of itself, and typically moves a centre by 0.1 eV, or by 0.3 for an early metal's d and 0.7 for a metal's p."}, "notes": ["Our DFT code projects the states on free atoms' orbitals, made orthogonal by Löwdin's method, and our own script averages over energy, so counts and shares are approximate.", "A shell's centre is the mean energy of the middle 80% of its filled states, over all its element's atoms, and its marks are the means around their 10% and 90% points. Its count includes its share of the bonds, so a formally empty shell has one too.", "What a shell has below the lowest energy that is counted, as in the 2s bands of N, O and F, is left out, so its count can be short.", "Energies are from the valence-band top, and states are counted down to −12 eV. A shell may have gaps between its marks, so its centre is a mean and needn't be a level. Weight in a distant band can pull a mark far out, and the centre too.", "The shares of the highest filled and the lowest empty state are means over any states that are degenerate with them. Those within 0.3 eV can differ, since a flatter band nearby can outweigh that state.", "The rest of the states lies in shells that aren't named, such as most elements' outer s, or in no orbital, as between the atoms. Most metals' empty p shells aren't projected on, so their neighbours' counts and shares take in part of that weight.", "These states are calculated without spin–orbit coupling, which would split Re 5d.", "The remaining notes are on the crystal's structure and ground state.", "r²SCAN+rVV10 can choose the wrong magnetic order, or give one to a crystal that really has none."], "caution": "The crystal's structure or ground state is in some doubt; see the notes after the results.", "structure": {"cell": {"a": 8.084, "b": 9.237, "c": 11.876, "alpha": 89.67, "beta": 90.71, "gamma": 94.42}, "sites": [["Re", "2i", 0.1417, 0.3634, 0.1945], ["Re", "2i", 0.3422, 0.6737, 0.3505], ["H", "2i", 0.0374, 0.8506, 0.4457], ["H", "2i", 0.0561, 0.6808, 0.1321], ["H", "2i", 0.0917, 0.3116, 0.5783], ["H", "2i", 0.0964, 0.8698, 0.1591], ["H", "2i", 0.1058, 0.0186, 0.6968], ["H", "2i", 0.2016, 0.1482, 0.8688], ["H", "2i", 0.2259, 0.3153, 0.7946], ["H", "2i", 0.2408, 0.7921, 0.7189], ["H", "2i", 0.2743, 0.1351, 0.647], ["H", "2i", 0.2934, 0.744, 0.9205], ["H", "2i", 0.3338, 0.9347, 0.911], ["H", "2i", 0.4176, 0.9182, 0.7132], ["H", "2i", 0.3716, 0.0821, 0.0992], ["H", "2i", 0.4136, 0.5899, 0.7487], ["H", "2i", 0.4226, 0.2378, 0.0125], ["H", "2i", 0.4645, 0.3004, 0.3491], ["C", "2i", 0.0281, 0.7696, 0.1866], ["C", "2i", 0.0328, 0.2141, 0.6173], ["C", "2i", 0.1539, 0.2104, 0.7991], ["C", "2i", 0.153, 0.1318, 0.6864], ["C", "2i", 0.3652, 0.8182, 0.7528], ["C", "2i", 0.372, 0.8311, 0.881], ["C", "2i", 0.4467, 0.1851, 0.0926], ["C", "2i", 0.4764, 0.697, 0.7329], ["O", "2i", 0.0433, 0.5699, 0.7932], ["O", "2i", 0.0869, 0.737, 0.3011], ["O", "2i", 0.268, 0.5085, 0.2705], ["O", "2i", 0.3918, 0.2792, 0.1814], ["O", "2i", 0.4662, 0.3701, 0.6177], ["Cl", "2i", 0.0522, 0.1551, 0.0956], ["Cl", "2i", 0.1351, 0.2167, 0.3537], ["Cl", "2i", 0.2038, 0.5834, 0.5075], ["Cl", "2i", 0.2173, 0.467, 0.022], ["Cl", "2i", 0.3589, 0.8964, 0.4381], ["Cl", "2i", 0.414, 0.7977, 0.1844]], "relaxed_in": "r²SCAN+rVV10", "starting_structure": "a measured one from the Crystallography Open Database"}, "values": {"filled_shells": {"Re 5d": {"electrons_per_atom": 4.4, "centre_eV": -5.2, "lower_mark_eV": -7.4, "upper_mark_eV": -1.0}, "H 1s": {"electrons_per_atom": 0.7, "centre_eV": -5.15, "lower_mark_eV": -9.8, "upper_mark_eV": -2.0}, "C 2p": {"electrons_per_atom": 2.9, "centre_eV": -4.76, "lower_mark_eV": -8.7, "upper_mark_eV": -2.4}, "O 2p": {"electrons_per_atom": 4.4, "centre_eV": -4.98, "lower_mark_eV": -8.0, "upper_mark_eV": -1.7}, "Cl 3p": {"electrons_per_atom": 5.4, "centre_eV": -2.63, "lower_mark_eV": -4.9, "upper_mark_eV": -1.4}}, "shares_within_0.3_eV_of_the_valence_band_top_percent": {"Re 5d": 51, "Cl 3p": 44, "O 2p": 2, "C 2p": 1, "the rest": 1}, "shares_within_0.3_eV_of_the_conduction_band_bottom_percent": {"Re 5d": 57, "O 2p": 26, "Cl 3p": 14, "C 2p": 1, "the rest": 3}, "shares_of_the_highest_filled_state_percent": {"Re 5d": 50, "Cl 3p": 46, "O 2p": 2, "C 2p": 1, "the rest": 1}, "shares_of_the_lowest_empty_state_percent": {"Re 5d": 58, "O 2p": 24, "Cl 3p": 14, "H 1s": 1, "C 2p": 1, "the rest": 3}}, "ground_state": {"method": "r²SCAN+rVV10", "program": "our DFT code", "energy_above_hull_meV_per_atom": 144, "magnetic_order": "ferrimagnetic"}, "notes_on_the_results": {"notes": ["The remaining notes are on the crystal's structure and ground state.", "Where a spin is spread over several atoms, as here, the gap in r²SCAN+rVV10 was typically about half of HSE06's in our tests."]}, "run_times": {"this_property": ["Our DFT code, r²SCAN+rVV10 single point with density of states (74 atoms, 3×3×3 k-mesh, 210-point k-mesh for the density of states, spin-polarised): 8.5 min on 16 vCPUs (Intel Xeon)."]}}